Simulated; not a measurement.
{"material": "amorphous SiO₂/largely crystalline HfO₂ with an oxide layer of 75% Ta and 25% Sc", "family": "dipole layers between amorphous silica and largely crystalline hafnia", "design": {"dopant": "Sc", "codopant": "Ta", "share": 75}, "added_cations_1e14_per_cm2": {"Sc": 1.81, "Ta": 5.44}, "method": "Learned potentials made this structure. NEP89 quenched the two films, and PET-MAD relaxed them, and then, with every mass set to 25 u, melted the middle of the stack at 5000 K, held it at 3200 K for 4.5 ps, cooled it to 1400 K in 9 ps and then to 100 K, and relaxed it. r²SCAN at 500 eV (PAW, Γ point, dipole correction) then relaxed it for up to 12 steps, towards 0.12 eV/Å. Atoms tagged 0 stayed where the potentials put them, and those tagged 2 moved as one body. The undoped stacks' and crystalline oxides' values were calculated beforehand in the DFT code, with the same PAW files. A threshold shift is the vacuum step of a blank, which is the same stack with a layer of HfO₂, less this stack's.", "check_against_measurements": "This method missed its check: for six elements, differences between mean shifts were 0.32 V off, where 0.25 was allowed and predicting no change gives 0.44. That supports a large change's direction, and not its size. The other quantities are unchecked. Measured with Sc alone, in other stacks: −0.05 V for a whole film of its oxide, with fixed charge taken out (Adachi et al., ECS Transactions 11(4), 157, 2007).", "limits": "There is no silicon channel, gate metal or fixed charge, and the layer was put at the interface by hand. The potentials have no explicit long-range electrostatics. PET-MAD's energies favour large dipoles more than r²SCAN's do, so it probably exaggerates differences between layers. The slab's free faces can set its gap. The melt's height is fixed by an assumed volume for each oxide, which the added thickness mostly repeats.", "note": "This is one small glass. Its step scatters from glass to glass by 0.6 to 1.2 V, depending on the layer, so only the mean of many is a prediction. A state's shares are as the DFT code divides it among the atoms, and another division would give other shares.", "zero_of_the_shifts": "The blank only adds HfO₂ to HfO₂, which should shift nothing, yet its vacuum step lies 0.26 ± 0.05 V from that of the stack with no layer, for an unknown cause. So the zero of these shifts is unsure by about that much, and those from the blank were mostly more negative than the measured ones. This layer's mean shift is negative from the blank and positive from the stack with no layer, so the calculation doesn't show which way it moves a threshold.", "threshold_shift_of_all_cells_V": {"mean": -0.075, "standard_error": 0.071, "cells": 124, "mean_from_the_stack_with_no_layer": 0.193}, "r2SCAN": {"vacuum_step_hafnia_less_silica_eV": -1.203, "slab_gap_eV": 3.687, "highest_filled_state_shares": {"Si": 0.0, "O": 0.95, "Hf": 0.05, "Ta": 0.0, "Sc": 0.0}, "lowest_empty_state_shares": {"Si": 0.0, "O": 0.33, "Hf": 0.03, "Ta": 0.59, "Sc": 0.04}, "threshold_shift_V": -0.423, "largest_force_left_eV_per_angstrom": 0.079, "dopants": {"Sc": {"effective_coordination_number": 5.02, "oxygen_bond_angstrom": 2.086, "share_of_its_oxygens_on_Si": 0.5, "share_of_its_oxygens_on_Hf": 0.38}, "Ta": {"effective_coordination_number": 5.01, "oxygen_bond_angstrom": 1.944, "share_of_its_oxygens_on_Si": 0.17, "share_of_its_oxygens_on_Hf": 0.54}}, "Si_O_Si_bridges": 44, "oxygens_on_one_Si": 8, "O_O_bonds": 0}, "structure_from_the_learned_potentials": {"cell_angstrom": [10.5, 10.5, 30.0], "elements": "Si Si O O Si O O Si O Si Si Si O O O O Si Si O O O O Si O O O O O Si O Si O O O O O Si O Si O Si O O O O O O O O O Si O Si Si Si Si O Si O O O O O Si Si O O O O O O Si O O O O O O Hf O O O O O Hf O O Hf O Hf O O Hf O O O Hf Hf O Hf Hf O O Hf O O O O Hf Hf O Hf Hf Hf O O O O Hf O O O O O O O Hf O Hf Hf O O Hf O O O O Hf Hf Hf O Hf O O Ta O O Ta Ta Ta O Sc O Ta O O O O O O Ta O O O Sc O O O O O", "tags": "10011110111001011101001010100101101010011100011111101000111000010011101011221221211222222111112112122221121222212121111222111111212221212121112211111111111111111111111111", "positions_angstrom": [[7.909, 6.632, 14.346], [10.06, 7.42, 6.541], [2.42, 7.739, 7.68], [3.708, 8.139, 10.016], [0.123, 10.226, 13.858], [0.669, 3.484, 9.712], [6.135, 5.595, 10.362], [6.4, 3.985, 7.088], [5.721, 0.128, 11.038], [2.236, 1.402, 12.321], [8.259, 2.268, 11.501], [7.18, 6.887, 6.235], [9.618, 8.591, 7.593], [2.012, 0.72, 10.865], [2.889, 2.609, 8.604], [0.672, 9.327, 9.884], [0.57, 3.558, 11.329], [7.394, 4.685, 9.864], [6.654, 5.325, 6.145], [0.256, 5.049, 11.885], [2.307, 5.9, 5.884], [6.117, 7.909, 5.504], [4.892, 5.075, 11.29], [0.992, 3.598, 7.078], [4.034, 4.184, 10.267], [8.722, 7.001, 5.675], [10.051, 7.413, 11.034], [6.251, 1.048, 8.652], [8.091, 9.01, 7.958], [5.173, 4.295, 12.639], [3.432, 8.661, 8.53], [9.791, 2.659, 11.748], [3.782, 1.016, 12.698], [0.709, 1.144, 8.525], [7.328, 3.36, 10.782], [4.889, 4.062, 7.657], [9.492, 6.034, 11.582], [2.571, 5.163, 8.358], [4.986, 8.916, 6.129], [1.931, 8.107, 11.937], [1.542, 0.105, 9.447], [10.267, 9.577, 12.406], [0.806, 8.001, 5.637], [0.138, 6.085, 7.302], [6.625, 2.439, 6.506], [7.636, 1.92, 12.938], [8.186, 0.984, 10.551], [8.558, 6.307, 12.885], [1.19, 0.92, 13.466], [8.731, 5.447, 10.289], [3.487, 7.871, 11.58], [2.778, 10.134, 8.522], [0.502, 8.639, 11.335], [1.266, 2.675, 8.413], [3.678, 4.028, 8.724], [6.469, 0.862, 7.027], [4.008, 6.362, 11.882], [4.991, 10.436, 12.474], [7.832, 8.202, 14.843], [7.447, 4.266, 8.287], [7.717, 10.283, 6.971], [4.834, 8.659, 7.736], [3.55, 8.438, 5.443], [6.892, 0.256, 9.928], [1.484, 5.181, 7.132], [7.299, 7.582, 7.721], [1.902, 2.986, 12.079], [7.588, 9.374, 9.445], [9.185, 0.094, 14.558], [5.354, 0.035, 6.102], [4.383, 8.895, 12.485], [2.321, 7.546, 6.065], [2.543, 0.862, 20.805], [0.825, 1.418, 17.024], [3.655, 4.388, 24.506], [6.1, 7.883, 24.554], [8.301, 0.817, 20.815], [6.42, 6.131, 22.742], [7.537, 0.883, 23.022], [6.503, 4.405, 16.987], [3.699, 6.128, 22.546], [0.455, 9.824, 19.455], [5.041, 7.94, 20.591], [8.954, 9.63, 22.545], [7.537, 4.382, 23.028], [8.908, 7.883, 24.503], [3.654, 0.884, 24.497], [2.288, 7.88, 23.024], [6.095, 0.878, 24.547], [1.311, 4.348, 19.208], [1.916, 8.339, 17.511], [8.646, 2.389, 15.709], [9.152, 9.488, 20.404], [6.733, 0.03, 16.143], [8.901, 0.885, 24.498], [0.983, 9.17, 14.728], [1.297, 7.819, 19.292], [10.202, 6.13, 24.131], [10.27, 7.75, 20.702], [2.288, 4.382, 23.028], [4.953, 9.628, 24.125], [6.419, 2.633, 22.74], [1.174, 9.631, 22.744], [6.529, 4.464, 19.053], [5.127, 3.019, 18.582], [6.099, 4.378, 24.557], [10.3, 4.413, 20.529], [8.947, 2.636, 22.546], [4.95, 6.129, 24.133], [2.285, 0.883, 23.026], [3.698, 2.639, 22.547], [9.129, 6.108, 20.414], [7.54, 7.88, 23.027], [4.007, 2.697, 20.396], [1.169, 6.13, 22.736], [9.612, 7.851, 16.747], [2.543, 2.755, 18.872], [7.743, 7.874, 20.892], [8.996, 2.696, 20.448], [8.906, 4.388, 24.503], [3.701, 9.628, 22.541], [1.168, 2.631, 22.736], [5.147, 1.103, 20.768], [5.763, 9.754, 18.99], [0.027, 2.112, 19.31], [7.763, 4.368, 20.853], [1.659, 0.873, 18.801], [7.85, 6.12, 18.875], [10.2, 9.63, 24.133], [3.952, 6.142, 20.424], [0.85, 7.878, 24.553], [0.844, 0.883, 24.555], [4.95, 2.631, 24.132], [3.39, 10.238, 18.58], [0.848, 4.379, 24.554], [5.102, 4.414, 20.67], [3.657, 7.882, 24.496], [4.224, 9.916, 20.499], [10.199, 2.631, 24.13], [2.262, 8.029, 15.646], [8.242, 8.884, 18.673], [6.492, 7.76, 19.15], [6.424, 9.629, 22.734], [8.947, 6.133, 22.545], [8.244, 9.16, 16.747], [8.992, 0.323, 17.349], [8.165, 2.93, 18.618], [9.612, 2.156, 17.32], [4.988, 10.194, 17.281], [7.457, 1.256, 14.671], [2.558, 7.92, 20.832], [5.602, 8.331, 14.833], [6.296, 6.381, 14.325], [10.117, 5.954, 16.698], [6.02, 10.323, 13.724], [6.083, 2.455, 15.087], [10.457, 4.094, 17.327], [2.48, 6.006, 19.01], [3.933, 4.279, 15.715], [8.744, 5.715, 15.407], [5.151, 3.218, 16.586], [2.526, 4.34, 20.912], [3.803, 7.16, 14.627], [1.143, 6.262, 15.769], [4.541, 5.367, 14.156], [6.401, 8.286, 17.008], [4.065, 9.205, 15.98], [5.294, 6.137, 18.84], [0.025, 6.23, 18.67], [4.442, 1.358, 16.772]]}, "structure_after_r2SCAN": {"cell_angstrom": [10.5, 10.5, 30.0], "elements": "Si Si O O Si O O Si O Si Si Si O O O O Si Si O O O O Si O O O O O Si O Si O O O O O Si O Si O Si O O O O O O O O O Si O Si Si Si Si O Si O O O O O Si Si O O O O O O Si O O O O O O Hf O O O O O Hf O O Hf O Hf O O Hf O O O Hf Hf O Hf Hf O O Hf O O O O Hf Hf O Hf Hf Hf O O O O Hf O O O O O O O Hf O Hf Hf O O Hf O O O O Hf Hf Hf O Hf O O Ta O O Ta Ta Ta O Sc O Ta O O O O O O Ta O O O Sc O O O O O", "tags": "10011110111001011101001010100101101010011100011111101000111000010011101011221221211222222111112112122221121222212121111222111111212221212121112211111111111111111111111111", "positions_angstrom": [[8.112, 6.633, 14.31], [10.06, 7.42, 6.541], [2.42, 7.739, 7.68], [3.748, 8.121, 9.994], [0.308, 10.218, 13.895], [0.718, 3.506, 9.706], [6.202, 5.58, 10.344], [6.4, 3.985, 7.088], [5.87, 0.235, 11.093], [2.34, 1.426, 12.315], [8.419, 2.236, 11.441], [7.18, 6.887, 6.235], [9.618, 8.591, 7.593], [2.087, 0.754, 10.858], [2.889, 2.609, 8.604], [0.701, 9.366, 9.93], [0.679, 3.551, 11.324], [7.476, 4.693, 9.861], [6.654, 5.325, 6.145], [0.329, 5.033, 11.86], [2.307, 5.9, 5.884], [6.117, 7.909, 5.504], [4.954, 5.085, 11.269], [0.992, 3.598, 7.078], [4.058, 4.218, 10.256], [8.722, 7.001, 5.675], [10.174, 7.41, 11.038], [6.251, 1.048, 8.652], [8.091, 9.01, 7.958], [5.258, 4.304, 12.61], [3.432, 8.661, 8.53], [9.949, 2.591, 11.73], [3.872, 1.02, 12.708], [0.709, 1.144, 8.525], [7.498, 3.405, 10.84], [4.889, 4.062, 7.657], [9.587, 6.027, 11.524], [2.571, 5.163, 8.358], [4.986, 8.916, 6.129], [2.037, 8.143, 11.952], [1.566, 0.13, 9.462], [10.361, 9.556, 12.477], [0.806, 8.001, 5.637], [0.138, 6.085, 7.302], [6.625, 2.439, 6.506], [7.855, 1.752, 12.862], [8.31, 1.043, 10.38], [8.649, 6.271, 12.82], [1.272, 0.97, 13.453], [8.816, 5.498, 10.209], [3.586, 7.9, 11.571], [2.778, 10.134, 8.522], [0.591, 8.649, 11.371], [1.266, 2.675, 8.413], [3.678, 4.028, 8.724], [6.469, 0.862, 7.027], [4.111, 6.391, 11.877], [5.113, 10.467, 12.502], [8.043, 8.218, 14.741], [7.447, 4.266, 8.287], [7.717, 10.283, 6.971], [4.834, 8.659, 7.736], [3.55, 8.438, 5.443], [6.962, 0.292, 9.911], [1.484, 5.181, 7.132], [7.299, 7.582, 7.721], [2.027, 3.012, 12.065], [7.592, 9.374, 9.446], [9.419, -0.012, 14.745], [5.354, 0.035, 6.102], [4.51, 8.934, 12.411], [2.321, 7.546, 6.065], [2.872, 1.008, 20.709], [1.145, 1.516, 16.938], [3.99, 4.52, 24.408], [6.435, 8.014, 24.455], [8.629, 0.946, 20.715], [6.755, 6.262, 22.643], [7.872, 1.014, 22.923], [6.784, 4.49, 16.898], [4.034, 6.259, 22.447], [0.775, 9.966, 19.399], [5.397, 8.053, 20.502], [9.288, 9.762, 22.446], [7.872, 4.513, 22.929], [9.242, 8.014, 24.404], [3.989, 1.015, 24.398], [2.623, 8.011, 22.925], [6.43, 1.009, 24.448], [1.638, 4.466, 19.12], [2.168, 8.516, 17.454], [8.97, 2.471, 15.58], [9.465, 9.622, 20.292], [7.028, 0.185, 16.12], [9.236, 1.016, 24.4], [1.287, 9.211, 14.676], [1.61, 7.945, 19.234], [10.536, 6.262, 24.032], [10.593, 7.879, 20.62], [2.623, 4.513, 22.929], [5.288, 9.76, 24.027], [6.754, 2.764, 22.641], [1.508, 9.762, 22.645], [6.85, 4.583, 18.956], [5.455, 3.103, 18.523], [6.434, 4.509, 24.459], [10.625, 4.541, 20.428], [9.282, 2.767, 22.447], [5.286, 6.26, 24.035], [2.62, 1.014, 22.928], [4.033, 2.77, 22.449], [9.454, 6.235, 20.315], [7.875, 8.012, 22.929], [4.322, 2.814, 20.318], [1.504, 6.261, 22.638], [9.904, 7.954, 16.599], [2.867, 2.877, 18.765], [8.078, 7.998, 20.779], [9.324, 2.822, 20.348], [9.24, 4.52, 24.405], [4.036, 9.76, 22.443], [1.503, 2.762, 22.638], [5.467, 1.225, 20.7], [6.114, 9.874, 18.926], [0.363, 2.237, 19.224], [8.089, 4.498, 20.753], [1.989, 0.985, 18.714], [8.181, 6.227, 18.758], [10.535, 9.761, 24.034], [4.294, 6.278, 20.328], [1.185, 8.01, 24.455], [1.179, 1.014, 24.456], [5.285, 2.762, 24.034], [3.723, 10.341, 18.52], [1.183, 4.51, 24.455], [5.427, 4.544, 20.57], [3.992, 8.013, 24.397], [4.571, 10.028, 20.422], [10.534, 2.763, 24.032], [2.552, 8.107, 15.62], [8.6, 8.99, 18.546], [6.84, 7.883, 19.043], [6.759, 9.761, 22.635], [9.282, 6.264, 22.446], [8.59, 9.295, 16.601], [9.274, 0.48, 17.327], [8.497, 3.06, 18.523], [9.938, 2.261, 17.238], [5.295, 10.28, 17.23], [7.695, 1.366, 14.679], [2.91, 8.075, 20.735], [5.866, 8.36, 14.811], [6.508, 6.361, 14.355], [10.414, 6.052, 16.622], [6.12, 10.334, 13.764], [6.353, 2.594, 15.003], [10.771, 4.2, 17.239], [2.796, 6.142, 18.937], [4.156, 4.369, 15.737], [9.033, 5.77, 15.344], [5.407, 3.31, 16.548], [2.848, 4.456, 20.811], [4.073, 7.238, 14.591], [1.453, 6.344, 15.704], [4.733, 5.424, 14.136], [6.721, 8.435, 16.915], [4.352, 9.246, 15.99], [5.622, 6.264, 18.736], [0.336, 6.362, 18.576], [4.75, 1.442, 16.691]]}, "run_times": ["melt and quench of 2 cells with the learned potential PET-MAD, 64 runs (170 atoms): 2,195 to 5,505 s each on 4 vCPUs (AMD EPYC, Intel Xeon).", "r²SCAN relaxation, 126 runs (170 atoms): 146 to 971 s each on 16 vCPUs (AMD EPYC, Intel Xeon).", "HSE06 single point, 4 runs (170 atoms): 446 to 531 s each on 16 vCPUs (AMD EPYC)."]}